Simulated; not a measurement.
{"step": "CH3N* → CH3* + N*", "face": "Mo₃Si(110)", "about": "Part of a network of reactions for the thermal atomic layer deposition of Mo3Si on itself. The slab was cut from the crystal at rev-vdW-DF2's lattice (a = 4.891 Å), and is 6.7 Å thick, with its lowest 44% of atoms held and Si outermost. In rev-vdW-DF2 it had the lowest surface energy of 15 endings of 5 low-index faces that aren't polar, each in its smallest cell, at chemical potentials midway between those of the film's equilibria with its two neighbouring solids. In rev-vdW-DF2's tests of this slab with Cl, CO and an adatom, a finer k-mesh than the energies' moved an energy of adsorption by up to 0.008 eV (0.5%), a wider cell (where the site was the same) by 0.005 eV (0.3%), and more held layers by 0.05 eV (3.1%), where the percentages are of those energies' mean size.", "method": "Plane-wave PAW DFT in our DFT code. rev-vdW-DF2 made the structures and vibrations, from starts that learned potentials proposed, and r²SCAN+rVV10, optB88-vdW and RPBE are single points on those structures. optB88-vdW is close kin to rev-vdW-DF2, so their agreement shows little, and RPBE has no dispersion, so it binds large fragments too weakly. A star marks what is adsorbed. Each fragment is alone in its cell on a clean face, where a film that grows is crowded and rough. Energies are electronic, with no zero-point energy unless they say so. The slab is Mo48Si24, with its lowest 32 atoms held, in a cell of 1.35 nm² by 22.5 Å, with a dipole correction. Its k-mesh is 2×2 shifted for structures and 3×3 shifted for energies, which are extrapolated from a Gaussian smearing of 0.2 eV. Each energy had a search for lower electronic states. rev-vdW-DF2's also tested for a magnet, and the other methods have spin only where it found one. Wavenumbers are with the slab held still, so by the reduced mass the stretch of a bond to one of its atoms is too low, by up to about half where that atom is much the lighter. Reactants and products are each at their lowest found, and apart, from runs that aren't among those timed here. Atoms count as bonded within 1.22 times the sum of their covalent radii plus 0.1 Å, and hollows of different stacking aren't told apart.", "search": "The learned potential PET-MAD began 18 scans and 40 guesses with the bonds half made, and refined the lowest, which it also tried at 24 other places. Another learned potential climbed from 32 copies of the lowest tops. DFT tried 2 of the lowest paths, and a lower one may exist. Moves between sites and conformers are taken to be faster than the step. One calculator jumped between all these structures, which is the likely cause of any warning on its trajectory's energy.", "known_errors": ["Against 15 barriers of small molecules on Ru, Rh, Ir and NiAl, derived from measurements (three are those of functionals that match molecular beams, one of them RPBE), the mean absolute error was 0.41 eV (46% of the mean size) in rev-vdW-DF2, 0.50 (55%) in r²SCAN+rVV10, 0.35 (39%) in optB88-vdW and 0.16 (18%) in RPBE. On average rev-vdW-DF2 put the 7 from the gas 0.56 eV (77%) too low, the 5 splittings on the surface 0.29 eV (31%) too low and the 3 recombinations 0.28 eV (22%) too high. In rev-vdW-DF2, 29 differences between them of over 0.2 eV (0.87 on average) were 58% off, and 86% had the right sign. So rev-vdW-DF2 missed our pass mark (0.2 eV and 25%, with differences under 50% off and 85% right in sign). RPBE met it. Trends between faces are barely tested. No measured case had a halogen, a precursor or a large ligand, or was on Mo or a silicide.", "A random 162 steps were searched again on PET-MAD alone, about three times as hard and from another seed. In rev-vdW-DF2 its top was over 0.1 eV lower (about 14% of a typical barrier) in 24, and that much higher in 11. Only 10 of the lower ones were converged saddles that lead to the products, and those were at most 0.5 eV lower.", "As a test of the program alone, VASP made r²SCAN+rVV10 single points on the same structures for 1099 steps of smaller fragments without spin. Its barriers differed from our DFT code's by a mean 0.004 eV (0.6% of their mean size), and by at most 0.03."], "outcome": "The top is a saddle that was converged on DFT's forces, with a negative curvature along its mode. DFT relaxations from its two sides gave the structures before and after it. Those could stop at 0.05 eV/Å, so either may be a shelf and no true minimum.", "top_above_the_reactants_eV": {"rev-vdW-DF2": 1.8, "r²SCAN+rVV10": 1.91, "optB88-vdW": 1.8, "RPBE": 1.84, "range": "0.11 eV, 6% of their mean size (0.11 eV without RPBE)"}, "reaction_energy_eV": {"rev-vdW-DF2": 0.27, "r²SCAN+rVV10": 0.27, "optB88-vdW": 0.23, "RPBE": 0.16, "range": "0.11 eV, 47% of their mean size (0.04 eV without RPBE)", "signs": "agree"}, "rates": {"about": "By transition-state theory, at kT/h over the highest in free energy of the top and the two sides, with no tunnelling, diffusion or count of equivalent paths. Where two fragments meet, a constant is per site, and is to be multiplied by both coverages. The adsorbate's atoms vibrate harmonically on a rigid slab, with imaginary modes and those under 50 cm⁻¹ raised to that, which understates the entropy of what is loosely bound.", "°C": [200, 300, 400], "forward": {"rev-vdW-DF2_zero_point_change_to_the_top_eV": -0.12, "rev-vdW-DF2_prefactor_over_the_top_at_300_°C_per_s": "6.4e+12", "log10_rate_constant_per_s": {"rev-vdW-DF2": [-5.2, -2.0, 0.3], "r²SCAN+rVV10": [-6.4, -2.9, -0.5], "optB88-vdW": [-5.2, -2.0, 0.3], "RPBE": [-5.7, -2.4, -0.1], "range": [1.2, 0.9, 0.8], "range_without_RPBE": [1.2, 0.9, 0.8]}}, "backward": {"rev-vdW-DF2_zero_point_change_to_the_top_eV": -0.02, "rev-vdW-DF2_prefactor_over_the_top_at_300_°C_per_s": "6.9e+11", "log10_rate_constant_per_s": {"rev-vdW-DF2": [-4.2, -1.4, 0.6], "r²SCAN+rVV10": [-5.4, -2.4, -0.3], "optB88-vdW": [-4.6, -1.7, 0.3], "RPBE": [-5.9, -2.8, -0.6], "range": [1.7, 1.4, 1.2], "range_without_RPBE": [1.2, 1.0, 0.9]}}}, "in_rev-vdW-DF2": {"apart": {"CH3N*": "N to 2 Mo and 1 Si", "CH3*": "C to 1 Si", "N*": "N to 2 Mo and 1 Si"}, "along_the_path": {"before": {"eV_against_the_top_on_the_structures_mesh": -1.78, "parting_C1–N5_Å": 1.46, "bonded": "N to 2 Mo and 1 Si"}, "top": {"eV_against_the_top_on_the_structures_mesh": 0.0, "parting_C1–N5_Å": 2.02, "bonded": "C to 1 Mo; N to 2 Mo and 1 Si"}, "after": {"eV_against_the_top_on_the_structures_mesh": -0.7, "parting_C1–N5_Å": 2.75, "bonded": "C to 1 Mo; N to 2 Mo and 1 Si"}}, "at_the_top": {"bonds_to_the_slab_Å": {"C1–Mo(s)": [2.4], "N5–Si(s)": [1.76], "N5–Mo(s)": [1.98, 2.32]}, "own_bonds_Å": {"C1–H2": 1.12, "C1–H3": 1.09, "C1–H4": 1.09}, "bader_charge_e": -1.42, "bader_charges_e": {"C1": -0.13, "H2": 0.02, "H3": 0.05, "H4": 0.04, "N5": -1.4}, "work_function_eV": {"clean": 4.7, "with_it": 4.59}, "d_band_centre_of_the_bonded_atoms_when_clean_eV": -0.28, "largest_move_of_a_slab_atom_Å": 0.19, "wavenumbers_cm-1": "604i 170 223 256 335 388 574 698 774 1110 1328 1382 2773 3040 3117", "structure_Å": "C1 0.00 0.00 1.97; H2 0.89 0.64 1.75; H3 -0.75 0.58 2.51; H4 0.30 -0.92 2.48; N5 -1.47 -0.88 0.90; Mo(s) 0.24 -0.03 -0.41; Mo(s) -2.72 -0.25 -0.49; Si(s) -1.14 -2.36 0.02"}}, "run_times": ["a search for a fragment's poses with the learned potential PET-MAD (77 atoms): 251 s on 16 vCPUs (Intel Xeon).", "a search for a step's saddles with the learned potential PET-MAD (77 atoms): 741 s on 16 vCPUs (AMD EPYC).", "rev-vdW-DF2 search for a saddle and its ends in our DFT code, with the learned potential PET-MAD choosing the steps (77 atoms): 984 s on 16 vCPUs (AMD EPYC).", "rev-vdW-DF2 relaxation of a slab in our DFT code (72 atoms): 31 s on 16 vCPUs (AMD EPYC).", "rev-vdW-DF2 single point on a slab in our DFT code, with a search for lower electronic states, 3 runs (72 to 77 atoms): 19 to 259 s each on 16 vCPUs (AMD EPYC).", "r²SCAN+rVV10 single point on a slab in our DFT code, with a search for lower electronic states, 2 runs (72 to 77 atoms): 95 to 138 s each on 16 vCPUs (AMD EPYC).", "optB88-vdW single point on a slab in our DFT code, with a search for lower electronic states, 2 runs (72 to 77 atoms): 30 to 41 s each on 16 vCPUs (AMD EPYC).", "RPBE single point on a slab in our DFT code, with a search for lower electronic states, 2 runs (72 to 77 atoms): 34 to 39 s each on 16 vCPUs (AMD EPYC).", "searches for saddles and their ends with a learned potential, and not DFT (77 atoms): 32 s on one shared H100.", "rev-vdW-DF2 force constants of an adsorbate by finite differences in our DFT code (77 atoms): 480 s on 16 vCPUs (AMD EPYC)."]}